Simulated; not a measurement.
{"formula": "Fe8GaGe2", "space_group": "Immm", "property": "magnetic ground state among collinear orders", "method": {"name": "r²SCAN", "program": "dft", "known_error": "On metals of V to Ni other than oxides and halides in our tests, it told rightly whether a magnet has a net moment or is an antiferromagnet in 82 of 96, made strong magnets' net moments 14% too large on average, and gave moments to 13 of 22 that have no magnetic order. Its competing phases and elements may have used any of our builds. Put on one zero, their energies agreed within 0.13 meV per atom in nine of ten, but about one magnetic run in fifty ended in another state."}, "notes": ["The moments are spins alone, and a site's is that within a sphere whose radius is about 0.4 of its atom's shortest bond.", "A label such as Fe1 counts that element's sites, in the structure's order.", "Moments that are too large can reverse the polarisation's sign, as they do in iron.", "r²SCAN puts the magnetic metals Cr, Fe and Co too low in energy beside many of their compounds, so one that has been made can seem unstable, most of all where that element is among its competing phases.", "In our tests r²SCAN made most magnetic metals' net moments too large, a few by over half. A weak moment can be several times too large, and even a large one may not be real."], "caution": "Some of these results are doubtful; see the notes after them.", "structure": {"cell": {"a": 3.729, "b": 7.104, "c": 10.663}, "sites": [["Fe", "4g", 0, 0.269, 0], ["Fe", "4i", 0, 0, 0.161], ["Fe", "8l", 0, 0.2385, 0.3366], ["Ga", "2b", 0, 0.5, 0.5], ["Ge", "4j", 0.5, 0, 0.3278]], "relaxed_in": "r²SCAN", "starting_structure": "a calculated one from the Alexandria database"}, "values": {"magnetic_order": "ferromagnetic", "kind_of_order_is_decided_in_this_method": true, "net_moment_μB_per_formula_unit": 20.11, "magnetisation_T": 1.66, "site_moments_μB": {"Fe1": 2.64, "Fe2": 2.62, "Fe3": 2.65, "Ga": -0.12, "Ge": -0.11}, "spin_polarisation_at_fermi_level_percent": -10, "list_of_orders": [{"order": "parallel spins", "energy_meV_per_magnetic_atom": 0}, {"order": "spins opposed in half of the Fe2–Fe3 pairs at 2.54 Å, none of the Fe1–Fe3 pairs at 2.56 Å and all of the Fe1–Fe1 pairs at 3.22 Å", "energy_meV_per_magnetic_atom": 53}, {"order": "spins opposed in all of the Fe2–Fe3 pairs at 2.54 Å, none of the Fe1–Fe3 pairs at 2.56 Å and none of the Fe1–Fe1 pairs at 3.22 Å", "energy_meV_per_magnetic_atom": 101}]}, "ground_state": {"method": "r²SCAN", "program": "dft", "energy_above_hull_meV_per_atom": 97}, "notes_on_the_results": {"notes": ["By their coarse meshes of k-points, the list's energies can be several meV off.", "The polarisation is averaged over about 0.1 eV, and is negative since it favours the minority spin.", "This is the lowest state found from 23 collinear starts. The list's distances and energies, per Fe, are from rougher runs with fewer k-points, on the structure relaxed from parallel spins. One opposed order ends in a cell of another shape, which differs from this one by a strain of up to 18%, and lies 8.8 meV per Fe above this state. That isn't a coupling of the spins. The list leaves out further states, from +123 up."]}}